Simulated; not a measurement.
{"formula": "CsPmSiO4", "space_group": "P2_1/m", "property": "band gap", "method": {"name": "HSE06, without phonons or spin–orbit coupling", "program": "our DFT code"}, "notes": ["Real 4f levels can lie within the gap, and absorb light below it.", "Coordinates of k are in the reciprocal axes of the conventional cell.", "The remaining notes are on the crystal's structure and ground state.", "Pm is calculated as trivalent, with its 4f electrons held in the core, so their moment and levels are left out. Its PAW file is pslibrary's, regenerated with an added f projector that was set by agreement with VASP."], "structure": {"cell": {"a": 5.741, "b": 5.703, "c": 8.036, "beta": 107.68}, "sites": [["Cs", "2e", 0.2048, 0.25, 0.4321], ["Pm", "2e", 0.2731, 0.25, 0.9553], ["Si", "2e", 0.7307, 0.25, 0.8459], ["O", "2e", 0.9023, 0.25, 0.7189], ["O", "2e", 0.915, 0.25, 0.0466], ["O", "4f", 0.455, 0.5253, 0.1744]], "relaxed_in": "r²SCAN", "starting_structure": "a calculated one from the Alexandria database"}, "values": {"band_gap_eV": 6.24, "gap_type": "indirect, but nearly direct", "valence_top_at": "zone-boundary point k = (0, 0, 0.5)", "conduction_bottom_at": "Γ", "least_direct_gap_eV": 6.25, "least_direct_gap_at": "Γ"}, "ground_state": {"method": "r²SCAN", "program": "our DFT code", "energy_above_hull_meV_per_atom": 16, "band_gap_eV": 5.34, "magnetic_order_without_4f_moments": "none"}, "notes_on_the_results": {"on_the_method": {"known_error": "In our tests on 19 crystals other than halides to which it gave over 6 eV, HSE06 missed the measured gap, mostly an edge of absorption, by 0.65 eV on average, and was usually too narrow."}}, "run_times": {"this_property": ["Our DFT code, HSE06 single point with band energies (14 atoms, 24 k-points, bands at 5 k-points): 65 s on 16 vCPUs (Intel Xeon)."]}}